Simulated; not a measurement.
{"formula": "Cu3SbF12", "space_group": "Im-3m", "property": "lattice thermal conductivity", "of": {"temperature_K": 300}, "method": {"name": "harmonic phonons by finite displacements in r²SCAN", "program": "Our DFT code for the forces and phonopy 4.13 for the interpolation, with our own scripts for the force constants and sums", "known_error": "In our tests of r²SCAN, 11 of 136 crystals with a measured structure had an imaginary mode, and in 7 crystals whose lowest mode was at 20i to 73i cm⁻¹, VASP's lay within 9 cm⁻¹ of it."}, "notes": ["The electrons are smeared by 0.15 eV, which weakens any anomaly that comes from the Fermi surface.", "The k-points can move a metal's low modes far: in our tests a denser mesh raised one by half in one metal, and made a large imaginary one real in another.", "The spectrum is that of this magnetic state, and weak moments that the real metal lacks could hide an instability.", "The values leave out spin–orbit coupling.", "The remaining notes are on the crystal's structure and ground state.", "Without a U, r²SCAN can turn an insulating oxide or halide with moments into a metal.", "r²SCAN can give a metal moments that are too large, or that the real one lacks, and can choose the wrong order."], "caution": "Some of these results are doubtful; see the notes after them.", "values": {"conductivity_W_per_m_K": null}, "structure": {"cell": {"a": 7.748}, "sites": [["Cu", "6b", 0, 0.5, 0.5], ["Sb", "2a", 0, 0, 0], ["F", "12d", 0.25, 0, 0.5], ["F", "12e", 0.242, 0, 0]], "relaxed_in": "r²SCAN", "starting_structure": "a calculated one from the Materials Project"}, "ground_state": {"method": "r²SCAN", "program": "our DFT code", "energy_above_hull_meV_per_atom": 71, "magnetic_order": "antiferromagnetic"}, "notes_on_the_results": {"notes": ["No conductivity was calculated, since the Boltzmann equation needs every phonon to be real.", "The imaginary modes weren't calculated again with more k-points, although too few can make one where the bands are steep.", "There are imaginary modes at 3 of the 3 wavevectors that were calculated. The lowest calculated mode is 86i cm⁻¹ at H. It has 100% of its kinetic energy on F. F moves furthest. So in r²SCAN the crystal would distort at 0 K, but that functional can invent such a mode in a magnetic metal. In our test it gave a stable ferromagnet (hcp Co) a mode of about 250i cm⁻¹ in two codes, where PBEsol has a real one at 266 cm⁻¹.", "The remaining notes are on the crystal's structure and ground state.", "The ground state's Fermi level lies about 0.2 eV below a gap of about 0.6 eV, with 2 holes between them for every 32 atoms."]}, "run_times": {"this_property": ["Our DFT code, r²SCAN single point, 17 runs (spin-polarised): from 19 s (32 atoms, 108 k-points) to 4.0 min (64 atoms, 54 k-points) on 16 vCPUs (AMD EPYC), summing to 35 min.", "phonopy, phonon spectrum and thermal properties from given force constants (16 atoms): 2 s on 4 vCPUs (AMD EPYC).", "phonopy, phonon density of states from given force constants (16 atoms): 2 s on 4 vCPUs (AMD EPYC).", "Together these used 9.3 vCPU-hours."]}}